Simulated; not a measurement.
{"formula": "Ba3CaRe2N6", "space_group": "P-3m1", "property": "effective masses", "method": {"name": "r²SCAN without spin–orbit coupling or phonons, as the bare bands' conductivity masses, averaged over each edge's carriers at 300 K", "program": "The DFT code and BoltzTraP2 26.3.1", "known_error": "In our tests against HSE06 with spin–orbit coupling, r²SCAN's mean masses were 8% off for the electrons of 12 semiconductors and 13% off for the holes of nine, which were mostly too light."}, "notes": ["A carrier's mass is the harmonic mean over directions.", "The distance to the next band is the least at one k-point, among the states within 0.1 eV of the edge.", "Spin–orbit coupling on its heavy atoms can change the masses markedly.", "The remaining notes are on the crystal's structure and ground state.", "The gap in r²SCAN is typically 20 to 30% too narrow, by our tests."], "structure": {"cell": {"a": 6.293, "c": 7.239}, "sites": [["Ba", "1a", 0, 0, 0], ["Ba", "2d", "1/3", "2/3", 0.292], ["Ca", "1b", 0, 0, 0.5], ["Re", "2d", "1/3", "2/3", 0.7604], ["N", "6i", 0.1725, 0.8275, 0.7163]], "relaxed_in": "r²SCAN", "starting_structure": "a calculated one from the Alexandria database"}, "values": {"electron_mass_mₑ": 1.3, "electron_masses_by_direction_mₑ": {"in the ab plane": 1.2, "along c": 1.5}, "electron_density_of_states_mass_mₑ": 2.0, "effective_density_of_conduction_states_at_300_K_per_cm3": 7.1e+19, "conduction_bottom_at": "A", "distance_to_the_next_conduction_band_eV": 0.0, "hole_mass_mₑ": 1.7, "hole_masses_by_direction_mₑ": {"in the ab plane": 1.6, "along c": 2.1}, "hole_density_of_states_mass_mₑ": 1.7, "effective_density_of_valence_states_at_300_K_per_cm3": 5.6e+19, "valence_top_at": "A", "distance_to_the_next_valence_band_eV": 0.55}, "ground_state": {"method": "r²SCAN", "program": "dft", "energy_above_hull_meV_per_atom": 0, "magnetic_order": "none"}, "notes_on_the_results": {"notes": ["Two bands meet at the conduction bottom, to within 5 meV."]}, "run_times": {"this_property": ["r²SCAN single point with band energies (12 atoms, 4×4×4 k-mesh, bands at 38 k-points): 24 s on 4 vCPUs (Intel Xeon).", "r²SCAN single point with band energies, 4 runs (12 atoms, 4×4×4 k-mesh): from 7 s (bands at 79 k-points) to 19 s (bands at 320 k-points) on 16 vCPUs, summing to 46 s.", "BoltzTraP2, band interpolation and Boltzmann transport (12 atoms, 4 bands, 296 irreducible k-points): 4 s on 4 vCPUs (AMD EPYC).", "Together these used 14 vCPU-minutes."]}}